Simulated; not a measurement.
{"formula": "Ta6Mo5Au", "space_group": "Immm", "property": "Mössbauer parameters", "of": {"nucleus": "197Au"}, "method": {"name": "r²SCAN", "program": "dft", "known_error": "Those of linear gold(I) were 11 to 38% too small, and those of square-planar gold(III) up to 1.9 mm/s off, most of all where the measured one is near zero."}, "notes": ["Spin–orbit coupling is left out, which can move the gradients at and beside Ta and Au. In our tests it moved some heavy elements' by next to nothing, and Bi's in Bi₂Se₃ by over half.", "The line was fitted to shifts from −1.47 to +2.45 mm/s, so one outside that range may be further off."], "structure": {"cell": {"a": 4.561, "b": 6.473, "c": 13.641}, "sites": [["Ta", "4g", 0, 0.2352, 0], ["Ta", "8l", 0, 0.2566, 0.3292], ["Mo", "2b", 0, 0.5, 0.5], ["Mo", "4i", 0, 0, 0.1677], ["Mo", "4j", 0.5, 0, 0.338], ["Au", "2c", 0.5, 0.5, 0]], "relaxed_in": "r²SCAN", "starting_structure": "a calculated one from the Alexandria database"}, "values": {"sites": {"Au": {"isomer_shift_mm_per_s": null, "quadrupole_splitting_mm_per_s": 0.39, "Vzz_1e21_V_per_m2": 3.66, "asymmetry": 0.1, "Vzz_axis": "along b"}}}, "ground_state": {"method": "r²SCAN", "program": "dft", "energy_above_hull_meV_per_atom": 16, "magnetic_order": "none"}, "notes_on_the_results": {"notes": ["The parameters are for atoms at rest. Velocities are for the γ ray of 77.3 keV. The splitting has the sign of eQVzz, for the ground level's tabulated quadrupole moment Q of +547 mb (Stone, IAEA, INDC(NDS)-0833, 2021).", "At Au the isomer shift comes out as +4.18 mm/s.", "At Au, a coarser mesh of k-points changes the quadrupole splitting by 0.02 mm/s.", "By Löwdin's projections in the DFT code, Au's d orbitals hold 9.39 electrons, and dxy + dx²−y² − (dxz + dyz)/2 − dz² is −0.01, with z along the axis of Vzz. These counts move charge from anions to cations, so they compare only between sites with like neighbours, and to about 0.03 electron. A positive imbalance makes Vzz more positive, but uneven p orbitals, which aren't counted, often outweigh it.", "The isomer shift is against a source in Pt, from the density at the nucleus by a straight line that is fitted to the measured shifts of 12 sites. It misses those by nearly a fifth of their range, so the shift isn't given as a value."]}, "run_times": {"this_property": ["r²SCAN single point with electric field gradients (12 atoms, 960 k-points): 3.7 min on 4 vCPUs (Intel Xeon).", "r²SCAN single point with electric field gradients on a coarser k-mesh as a check (12 atoms, 480 k-points): 1.9 min on 4 vCPUs (Intel Xeon).", "r²SCAN single point (12 atoms, 480 k-points): 15 s on 16 vCPUs (AMD EPYC).", "Together these used 26 vCPU-minutes."]}}